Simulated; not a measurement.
{"formula": "ZrZnSb2", "space_group": "P4/mmm", "property": "electric field gradients and quadrupole couplings", "method": {"name": "r²SCAN", "program": "dft", "known_error": "In our tests on 74 crystals, 83 quadrupole couplings of various elements lay typically 10% from the measured ones, and within 25% four times in five, though small ones can be far off."}, "notes": ["The gradients are for atoms at rest. Vzz is the tensor's principal value of largest size. A coupling is the size of eQVzz/h, for the isotope's tabulated quadrupole moment Q (Stone, IAEA, INDC(NDS)-0833, 2021).", "Spin–orbit coupling is left out, which can move the gradients at and beside Sb. In our tests it moved some heavy elements' by next to nothing, and Bi's in Bi₂Se₃ by over half."], "caution": "Some of these results are doubtful; see the notes after them.", "structure": {"cell": {"a": 3.804, "c": 6.048}, "sites": [["Zr", "1a", 0, 0, 0], ["Zn", "1b", 0, 0, 0.5], ["Sb", "2h", 0.5, 0.5, 0.2487]], "relaxed_in": "r²SCAN", "starting_structure": "a calculated one from the Alexandria database"}, "values": {"sites": {"Zr": {"Vzz_1e21_V_per_m2": -0.55, "asymmetry": 0.0, "isotope": "91Zr", "quadrupole_coupling_size_MHz": 2.33, "highest_NQR_line_MHz": 0.699}, "Zn": {"Vzz_1e21_V_per_m2": -6.53, "asymmetry": 0.0, "isotope": "67Zn", "quadrupole_coupling_size_MHz": 19.3, "highest_NQR_line_MHz": 5.78}, "Sb": {"Vzz_1e21_V_per_m2": 20.9, "asymmetry": 0.0, "Vzz_axis": "along c (towards a neighbouring Sb)", "isotope": "121Sb", "quadrupole_coupling_size_MHz": 275, "highest_NQR_line_MHz": 82.4}}}, "ground_state": {"method": "r²SCAN", "program": "dft", "energy_above_hull_meV_per_atom": 150, "magnetic_order": "none"}, "notes_on_the_results": {"notes": ["By Löwdin's projections, Sb's p orbital along the axis of Vzz holds 1.05 electrons, and the two across it 1.30 each on average. These counts move charge from anions to cations, so they compare only between sites with like neighbours, and to about 0.03 electron. In our tests such counts followed large changes of a gradient, but not always those of about 10%.", "At Zr and Zn, a coarser mesh of k-points may change the gradient by up to a quarter, or by 0.04 × 10²¹ V/m² where it is small."]}, "run_times": {"this_property": ["r²SCAN single point with electric field gradients (4 atoms, 11,466 k-points): 30 s on 16 vCPUs (Intel Xeon).", "r²SCAN single point with electric field gradients (4 atoms, 4,356 k-points): 34 s on 4 vCPUs (Intel Xeon).", "r²SCAN single point (4 atoms, 2,366 k-points): 24 s on 4 vCPUs (Intel Xeon).", "Together these used 12 vCPU-minutes."]}}